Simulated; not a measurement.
{"formula": "Ba2Sr2As2O", "space_group": "I4/mmm", "property": "relaxed structure and formation energy", "method": {"name": "r²SCAN+rVV10", "program": "dft", "known_error": "On compounds with a large volume per atom in our tests, it missed measured formation enthalpies by 0.06 eV per atom and volumes by 1.7% on average. Its competing phases and elements may have used any of our builds. Put on one zero, their energies agreed within 0.13 meV per atom in nine of ten, but about one magnetic run in fifty ended in another state."}, "notes": ["A learned potential took the relaxation's first steps, and DFT finished it. No distortion of lower symmetry was looked for, except any that an order of spins or orbitals brings, so the crystal may be unstable against one.", "The hull is built from a list of measured and predicted phases of these elements, in the same method. Most of those were relaxed by a learned potential and then loosely by DFT, which in a few left the potential's cell as it was.", "The formation energy is relative to bcc Ba, fcc Sr (ferromagnetic in r²SCAN+rVV10, unlike the real metal; the moments lower that metal by about 8 meV per Sr atom), grey As and O₂ molecules.", "Our list of phases has no other structure of this formula, so none was compared."], "caution": "Some of these results are doubtful; see the notes after them.", "values": {"formation_energy_eV_per_atom": -1.913, "energy_above_hull_meV_per_atom": 0, "cohesive_energy_eV_per_atom": 4.39, "band_gap_eV": 0.88, "gap_is_direct": true, "least_direct_gap_eV": 0.88, "density_g_per_cm3": 4.99, "volume_Å3_per_atom": 29.28, "magnetic_order": "none", "dimensions_of_bonding": 3, "is_polar": false, "nearest_neighbours_Å": {"Sr–O": 2.45, "Ba–O": 2.93, "Sr–As": 3.32}, "neighbours": {"Ba": "1 O at 2.93 Å and 5 As (1 at 3.36 and 4 at 3.54 Å) [BaOAs₅ octahedron, angles 79 to 101°]", "Sr": "2 O at 2.45 Å (180° apart) and 4 As at 3.32 Å [SrO₂As₄ octahedron, angles 85 to 95°]", "As": "4 Sr at 3.32 Å and 5 Ba (1 at 3.36 and 4 at 3.54 Å)", "O": "4 Sr at 2.45 Å and 2 Ba at 2.93 Å"}, "shortest_distances_of_other_pairs_Å": {"Sr–Sr": 3.47, "Ba–Sr": 3.82}, "lowest_mixture_of_other_formulas": [{"formula": "Ba3As2", "space_group": "I-42d", "share_of_atoms": 0.476, "formation_energy_eV_per_atom": -1.353, "structure_is_by_analogy": true}, {"formula": "Sr4As2O", "space_group": "I4/mmm", "share_of_atoms": 0.333, "formation_energy_eV_per_atom": -1.882, "structure_is_from": "the Materials Project"}, {"formula": "SrO", "space_group": "Fm-3m", "share_of_atoms": 0.191, "formation_energy_eV_per_atom": -3.043, "structure_is_from": "the Materials Project"}], "energy_above_that_mixture_meV_per_atom": -62}, "structure": {"cell": {"a": 4.904, "c": 17.041}, "sites": [["Ba", "4e", 0, 0, 0.1717], ["Sr", "4c", 0, 0.5, 0], ["As", "4e", 0, 0, 0.3691], ["O", "2a", 0, 0, 0]], "relaxed_in": "r²SCAN+rVV10", "before_relaxation": {"source": "a calculated one, made by putting other elements into a structure from the Materials Project or the Crystallography Open Database and relaxing it with the learned potential PET-OMat", "space_group": "I4/mmm", "cell": {"a": 4.955, "c": 17.284}, "sites": [["Ba", "4e", 0, 0, 0.1726], ["Sr", "4c", 0, 0.5, 0], ["As", "4e", 0, 0, 0.3692], ["O", "2a", 0, 0, 0]]}}, "notes_on_the_results": {"notes": ["Through its 5 As and 1 O, Ba shares faces with 4 Sr, edges with 8 Ba, and corners with 5 Ba (Ba–O/As–Ba 157 to 180°) and 12 Sr. Through its 4 As and 2 O, Sr shares faces with 4 Ba and 4 Sr, edges with 2 Sr, and corners with 12 Ba and 2 Sr (Sr–O–Sr 180°).", "The relaxed crystal is itself among the listed phases, one from Alexandria.", "No moments survive from a start with parallel spins.", "The band gap is direct, at the zone-boundary point k = (0, 0, 1). Here k is in the reciprocal axes of the conventional cell.", "At its size, the gap in r²SCAN+rVV10 is typically 20 to 40% too narrow, by our tests, and can be under half the real one."]}, "run_times": {"relaxation_and_ground_state": ["The learned potential PET-MAD, first guess at the structure, which DFT may not use (7 atoms): 9 s on 4 vCPUs (AMD EPYC).", "r²SCAN+rVV10 single point, 2 runs (7 atoms): 5 s (243 k-points) and 8 s (75 k-points, spin-polarised) on 4 vCPUs (AMD EPYC).", "r²SCAN+rVV10 relaxation (7 atoms, 100 k-points, 5 steps): 13 s on 4 vCPUs (AMD EPYC).", "r²SCAN+rVV10 single point with band energies, 2 runs (7 atoms, 147 k-points): 5 s (bands at 3 k-points) and 8 s (bands at 66 k-points) on 4 vCPUs (AMD EPYC).", "Together these used 3.2 vCPU-minutes."]}}